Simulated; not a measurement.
{"formula": "Ba5In", "space_group": "C2/m", "property": "orbital make-up of the electronic states", "method": {"name": "r²SCAN, with Löwdin's projections of the states", "program": "our DFT code", "known_error": "In our tests on 61 crystals, our DFT code and VASP agreed within 0.05 eV on a centre and 1 point on a share nine times in ten, but another choice of orbitals often changes a share by 10 to 60% of itself, and typically moves a centre by 0.1 eV, or by 0.3 for an early metal's d and 0.7 for a metal's p."}, "notes": ["Our DFT code projects the states on free atoms' orbitals, made orthogonal by Löwdin's method, and our own script averages over energy, so counts and shares are approximate.", "A shell's centre is the mean energy of the middle 80% of its filled states, over all its element's atoms, and its marks are the means around their 10% and 90% points. Its count includes its share of the bonds, so a formally empty shell has one too.", "Energies are from the Fermi level, and states are counted down to −17 eV. A shell may have gaps between its marks, so its centre is a mean and needn't be a level. Weight in a distant band can pull a mark far out, and the centre too.", "Densities of states are of both spins, and are converged to about 5%, except beside narrow peaks and in dips. Those at the Fermi level are averaged over about 0.1 eV, so beside a steep edge they take in its tail.", "The rest of the states lies in shells that aren't named, such as most elements' outer s, or in no orbital, as between the atoms. Most metals' empty p shells aren't projected on, so their neighbours' counts and shares take in part of that weight.", "The empty d shell of Ba is projected on for the shares, and not for the counts.", "The d shell of Ba is wide enough to take in part of the neighbours' states, so its weight at the Fermi level can be too high.", "These states are calculated without spin–orbit coupling, which would split Ba 5p and In 5p."], "caution": "The crystal's structure or ground state is in some doubt; see the notes after the results.", "structure": {"cell": {"a": 15.44, "b": 4.479, "c": 10.846, "beta": 113.97}, "sites": [["Ba", "2a", 0, 0, 0], ["Ba", "4i", 0.3412, 0, 0.2283], ["Ba", "4i", 0.371, 0, 0.6268], ["In", "2c", 0, 0, 0.5]], "relaxed_in": "r²SCAN", "starting_structure": "a calculated one from the Alexandria database"}, "values": {"filled_shells": {"Ba 5p": {"electrons_per_atom": 6.0, "centre_eV": -14.64, "lower_mark_eV": -14.9, "upper_mark_eV": -14.3}, "In 5s": {"electrons_per_atom": 1.8, "centre_eV": -4.99, "lower_mark_eV": -5.3, "upper_mark_eV": -3.3}, "In 5p": {"electrons_per_atom": 3.3, "centre_eV": -0.88, "lower_mark_eV": -3.1, "upper_mark_eV": -0.3}}, "states_at_the_fermi_level_per_eV_per_atom": 0.89, "mean_states_per_eV_per_atom_in_ranges_from_the_fermi_level": {"−1.5 to 0 eV": 1.04, "−0.3 to 0 eV": 0.93, "0 to 0.3 eV": 0.99, "0 to 1.5 eV": 1.52}, "shares_at_the_fermi_level_percent": {"Ba 5d": 71, "In 5p": 11, "In 5s": 1, "the rest": 17}, "states_at_the_fermi_level_per_eV_per_atom_of_its_element": {"Ba 5d": 0.76, "In 5s": 0.034, "In 5p": 0.57}}, "ground_state": {"method": "r²SCAN", "program": "our DFT code", "energy_above_hull_meV_per_atom": 24, "magnetic_order": "antiferromagnetic", "kind_of_order_is_decided_in_this_method": false}, "notes_on_the_results": {"notes": ["Within 1.5 eV of the Fermi level the density of states, per eV and atom and averaged over about 0.1 eV, is highest (2.03) at +1.45 eV. Within 1.5 eV of the Fermi level it is lowest (0.66) at −1.20 eV.", "The remaining notes are on the crystal's structure and ground state.", "The magnetic order is undecided, since the lowest states are too close to rank with confidence. DFT often gives a metal weak moments that the real one lacks, so this one's may not be real."]}, "run_times": {"this_property": ["Our DFT code, r²SCAN single point with density of states, 4 runs (12 atoms, 192 k-points, 1,125-point k-mesh for the density of states, spin-polarised): 5.7 to 10 min each on 16 vCPUs (AMD EPYC), summing to 33 min.", "Of these, the runs added for the analysis of the shells (methods run: r²SCAN) used 4.6 vCPU-hours.", "Of these, the runs added for the analysis of the Fermi level (methods run: r²SCAN) used 4.2 vCPU-hours.", "A calculation may also rest on runs that weren't added for it."]}}